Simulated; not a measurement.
{"formula": "Zr2Ni3Al9", "space_group": "C2/c", "property": "Bader charges", "method": {"name": "r²SCAN, with Bader's analysis of the density", "program": "our DFT code", "known_error": "In our tests on over 100 crystals, our DFT code's and VASP's mean charges of an element differed by 0.01 e in the median, and by about 0.3 e at most, in perchlorates, where our DFT code's match a calculation with all the electrons."}, "notes": ["Sites are numbered by element in the order of the structure's list, and are given only where an element's atoms differ by 0.05 e or more.", "A Bader charge is not an oxidation state: in a salt it's usually smaller, and in an alloy it also counts how the atoms share the space.", "Our own script averages the atoms' charges, and gives any maximum of the density on a bond between two like atoms of a non-metal or metalloid to those atoms.", "Electrons between the atoms, as in an electride, count as an atom's unless the density has a maximum there."], "values": {"mean_charges_e": {"Zr": 1.06, "Ni": -3.25, "Al": 0.85}, "charges_of_unlike_sites_e": {"Ni1": -3.2, "Ni2": -3.28, "Al1": 0.67, "Al2": 0.95, "Al3": 1.1, "Al4": 0.55, "Al5": 0.88}, "mean_basin_volumes_Å3": {"Zr": 16.2, "Ni": 24.9, "Al": 11.2}}, "structure": {"cell": {"a": 12.756, "b": 7.269, "c": 9.972, "beta": 115.69}, "sites": [["Zr", "8f", 0.1729, 0.0837, 0.2484], ["Ni", "4c", 0.25, 0.25, 0], ["Ni", "8f", 0.085, 0.2438, 0.5016], ["Al", "4e", 0, 0.354, 0.25], ["Al", "8f", 0.0593, 0.0753, 0.9254], ["Al", "8f", 0.1017, 0.4125, 0.0511], ["Al", "8f", 0.1086, 0.3098, 0.7486], ["Al", "8f", 0.2286, 0.414, 0.4329]], "relaxed_in": "r²SCAN", "starting_structure": "a calculated one from the Alexandria database"}, "ground_state": {"method": "r²SCAN", "program": "our DFT code", "energy_above_hull_meV_per_atom": 52, "magnetic_order": "none"}, "run_times": {"this_property": ["Our DFT code, r²SCAN single point with Bader charges (28 atoms, 240 k-points): 83 s on 16 vCPUs (AMD EPYC)."]}}